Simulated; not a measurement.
{"formula": "Zr2Rh3Pt3", "space_group": "Pmmm", "property": "Bader charges", "method": {"name": "r²SCAN, with Bader's analysis of the density", "program": "our DFT code", "known_error": "In our tests on over 100 crystals, our DFT code's and VASP's mean charges of an element differed by 0.01 e in the median, and by about 0.3 e at most, in perchlorates, where our DFT code's match a calculation with all the electrons."}, "notes": ["Sites are numbered by element in the order of the structure's list, and are given only where an element's atoms differ by 0.05 e or more.", "A Bader charge is not an oxidation state: in a salt it's usually smaller, and in an alloy it also counts how the atoms share the space.", "Our own script averages the atoms' charges, and gives any maximum of the density on a bond between two like atoms of a non-metal or metalloid to those atoms.", "Electrons between the atoms, as in an electride, count as an atom's unless the density has a maximum there.", "The values leave out spin–orbit coupling."], "values": {"mean_charges_e": {"Zr": 1.85, "Rh": -0.43, "Pt": -0.81}, "charges_of_unlike_sites_e": {"Rh1": -0.48, "Rh2": -0.34, "Rh3": -0.46, "Pt1": -0.76, "Pt2": -0.83}, "mean_basin_volumes_Å3": {"Zr": 11.6, "Rh": 15.9, "Pt": 18.2}}, "structure": {"cell": {"a": 3.971, "b": 4.02, "c": 7.844}, "sites": [["Zr", "2q", 0, 0, 0.245], ["Rh", "1b", 0.5, 0, 0], ["Rh", "1d", 0.5, 0, 0.5], ["Rh", "1e", 0, 0.5, 0], ["Pt", "1g", 0, 0.5, 0.5], ["Pt", "2t", 0.5, 0.5, 0.2484]], "relaxed_in": "r²SCAN", "starting_structure": "a calculated one from the Alexandria database"}, "ground_state": {"method": "r²SCAN", "program": "our DFT code", "energy_above_hull_meV_per_atom": 0, "magnetic_order": "none"}, "run_times": {"this_property": ["Our DFT code, r²SCAN single point with Bader charges (8 atoms, 700 k-points): 33 s on 4 vCPUs (AMD EPYC)."]}}